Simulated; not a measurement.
{"formula": "TbBS3", "space_group": "Pna2_1", "property": "second-order optical susceptibility", "method": {"name": "r²SCAN perturbation theory to third order, for the electrons at low frequency with the ions held", "program": "Our DFT code, with our own scripts for the figures over directions", "known_error": "In our tests on 17 crystals with gaps over 1.5 eV in r²SCAN, a main entry was typically 15% from the one measured with infrared light and at worst 3 times it, in NaNO₂, and small entries were far rougher."}, "notes": ["The response has local fields but no excitons, and keeps r²SCAN's own gap, which is about 2.7 eV on its k-mesh, though a mesh can miss the band edges.", "d is half of χ⁽²⁾, in Voigt's notation with x, y and z along a, b and c. Symmetry, and Kleinman's at low frequency, gives the entries that aren't listed, and all change sign in the inverted crystal.", "A powder's d is Kurtz and Perry's root mean square over orientations, which ignores phase matching. The largest d is a size, without its sign.", "The tests that give the known error had no compound of Tb.", "The remaining notes are on the crystal's structure and ground state.", "Tb is calculated as trivalent, with its 4f electrons held in the core, so their moment and levels are left out. Its PAW file is pslibrary's, regenerated with an added f projector that was set by agreement with VASP.", "The gap in r²SCAN is usually too narrow, but the 4f levels that are left out, above all Pr's and Tb's, can really lie inside a wide gap, and make the real one narrower still."], "structure": {"cell": {"a": 7.192, "b": 6.145, "c": 8.729}, "sites": [["Tb", "4a", 0.1213, 0.0535, 0], ["B", "4a", 0.1419, 0.6022, 0.1679], ["S", "4a", 0.0088, 0.373, 0.5041], ["S", "4a", 0.1746, 0.8274, 0.3014], ["S", "4a", 0.2079, 0.8656, 0.6955]], "relaxed_in": "r²SCAN", "starting_structure": "a measured one from the Crystallography Open Database"}, "values": {"powder_d_pm_per_V": 12.0, "largest_d_with_pump_and_harmonic_polarised_alike_pm_per_V": 17.8, "light_polarised_for_that_d": "at θ = 59° from z and φ = 90° from x", "d_pm_per_V": {"d32": 17.4, "d33": -14.9, "d31": -4.77}, "refractive_indices_for_light_polarised": {"along a": 2.45, "along b": 2.516, "along c": 2.528}, "miller_ratio_pm_per_V": 0.083}, "ground_state": {"method": "r²SCAN", "program": "our DFT code", "energy_above_hull_meV_per_atom": 15, "magnetic_order_without_4f_moments": "none"}, "notes_on_the_results": {"notes": ["Miller's ratio is the powder's d over the cube of the mean linear susceptibility. The run bounds its own numerical error at 0.27 pm/V in an entry of d."]}, "run_times": {"this_property": ["Our DFT code, r²SCAN DFPT Raman tensors and χ⁽²⁾ with their ground state (20 atoms, 48 k-points, 288-point k-mesh for the field's response in a reduced basis): 21 min on 16 vCPUs (AMD EPYC)."]}}